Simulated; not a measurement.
{"formula": "Tl2PaCl6", "space_group": "P2_1/c", "property": "band gap", "method": {"name": "HSE06, without phonons or spin–orbit coupling", "program": "dft", "known_error": "We have no test on such magnets, and in our tests on four magnetic dioxides of actinides HSE06 missed the measured gap by 0.3 eV on average."}, "notes": ["Spin–orbit coupling, which is left out, splits a partly filled f shell, and may change this gap markedly.", "Coordinates of k are in the reciprocal axes of the conventional cell.", "The remaining notes are on the crystal's structure and ground state.", "Few compounds of Pa have been made, so a missing competing phase is likelier than usual.", "A partly filled 5f shell has several states in r²SCAN, and a calculation can end in one that is up to 0.1 eV per atom above the lowest, with another gap and another ranking of the magnetic orders.", "r²SCAN puts the filled 5f levels of protactinium too high and the empty ones too low, so the real gap may be much wider than r²SCAN's, as it was by 1.5 to 2 eV in our tests of three dioxides.", "r²SCAN+rVV10 can choose the wrong magnetic order, or give one to a crystal that really has none."], "caution": "The crystal's structure or ground state is in some doubt; see the notes after the results.", "structure": {"cell": {"a": 7.184, "b": 7.418, "c": 12.395, "beta": 124.42}, "sites": [["Tl", "4e", 0.2699, 0.0623, 0.7531], ["Pa", "2a", 0, 0, 0], ["Cl", "4e", 0.1788, 0.0081, 0.2536], ["Cl", "4e", 0.2355, 0.7058, 0.0351], ["Cl", "4e", 0.3356, 0.2014, 0.0368]], "relaxed_in": "r²SCAN+rVV10", "starting_structure": "a calculated one from the Alexandria database"}, "values": {"band_gap_eV": 3.31, "gap_type": "indirect, but nearly direct", "valence_top_at": "zone-boundary point k = (0, 0, 0.5)", "conduction_bottom_at": "zone-boundary point k = (0.5, 0, 0)", "least_direct_gap_eV": 3.33, "least_direct_gap_at": "zone-boundary point k = (0.5, 0, 0)", "band_gap_with_spin_orbit_eV": null}, "ground_state": {"method": "r²SCAN+rVV10", "program": "dft", "energy_above_hull_meV_per_atom": 0, "band_gap_eV": 1.34, "band_gap_with_spin_orbit_eV": 1.08, "magnetic_order": "antiferromagnetic", "kind_of_order_is_decided_in_this_method": false}, "notes_on_the_results": {"notes": ["HSE06 with spin–orbit coupling isn't set up here for magnets. The change that the coupling makes in r²SCAN+rVV10 would leave a gap of 3.05 eV, but what it does to this partly filled shell there needn't hold in HSE06.", "The remaining notes are on the crystal's structure and ground state.", "The crystal's relaxation moved far from the starting structure.", "The ground state's moments on protactinium are the spins alone, without the orbital moments that spin–orbit coupling brings. The real moments on protactinium, and their order, may be quite different, or they may vanish.", "The magnetic order is undecided, since the lowest states are too close to rank with confidence. The spins lie 7.2 Å or more apart and hardly couple, so they would be paramagnetic at all but the lowest temperatures.", "The gap depends on the order: in r²SCAN+rVV10 and on the same k-points, another state, with a net moment of 1.0 μB per formula unit, has a gap that is 0.07 eV narrower."]}, "run_times": {"this_property": ["HSE06 single point with band energies (18 atoms, 18 k-points, bands at 8 k-points, spin-polarised): 12 min on 16 vCPUs (AMD EPYC).", "HSE06 single point with band energies (18 atoms, 18 k-points, bands at 8 k-points, spin-polarised): 7.9 min on 32 vCPUs (AMD EPYC).", "PBEsol+U single point, 2 runs (18 atoms, 4 k-points, spin-polarised): 16 to 25 s each on 4 vCPUs (Intel Xeon).", "PBEsol+U search for the lowest filling of the orbitals (18 atoms, 4 k-points, spin-polarised, light settings): 19 s on 4 vCPUs (Intel Xeon).", "Together these used 7.4 vCPU-hours."]}}